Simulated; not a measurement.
{"material": "amorphous SiO₂/largely crystalline HfO₂ with an oxide layer of 75% Ta and 25% V", "family": "dipole layers between amorphous silica and largely crystalline hafnia", "design": {"dopant": "Ta", "codopant": "V", "share": 25}, "added_cations_1e14_per_cm2": {"Ta": 5.44, "V": 1.81}, "method": "Learned potentials made this structure. NEP89 quenched the two films, and PET-MAD relaxed them, and then, with every mass set to 25 u, melted the middle of the stack at 5000 K, held it at 3200 K for 4.5 ps, cooled it to 1400 K in 9 ps and then to 100 K, and relaxed it. r²SCAN at 500 eV (PAW, Γ point, dipole correction) then relaxed it for up to 12 steps, towards 0.12 eV/Å. Atoms tagged 0 stayed where the potentials put them, and those tagged 2 moved as one body. The undoped stacks' and crystalline oxides' values were calculated beforehand in the DFT code, with the same PAW files. A threshold shift is the vacuum step of a blank, which is the same stack with a layer of HfO₂, less this stack's.", "check_against_measurements": "This method missed its check: for six elements, differences between mean shifts were 0.32 V off, where 0.25 was allowed and predicting no change gives 0.44. That supports a large change's direction, and not its size. The other quantities are unchecked. No measured shift was compared for V.", "limits": "There is no silicon channel, gate metal or fixed charge, and the layer was put at the interface by hand. The potentials have no explicit long-range electrostatics. PET-MAD's energies favour large dipoles more than r²SCAN's do, so it probably exaggerates differences between layers. The slab's free faces can set its gap. The melt's height is fixed by an assumed volume for each oxide, which the added thickness mostly repeats.", "note": "This is one small glass. Its step scatters from glass to glass by 0.6 to 1.2 V, depending on the layer, so only the mean of many is a prediction. A state's shares are as the DFT code divides it among the atoms, and another division would give other shares.", "zero_of_the_shifts": "The blank only adds HfO₂ to HfO₂, which should shift nothing, yet its vacuum step lies 0.26 ± 0.05 V from that of the stack with no layer, for an unknown cause. So the zero of these shifts is unsure by about that much, and those from the blank were mostly more negative than the measured ones. This layer's mean shift is negative from the blank and positive from the stack with no layer, so the calculation doesn't show which way it moves a threshold.", "threshold_shift_of_all_cells_V": {"mean": -0.199, "standard_error": 0.051, "cells": 126, "mean_from_the_stack_with_no_layer": 0.058}, "r2SCAN": {"vacuum_step_hafnia_less_silica_eV": -0.829, "slab_gap_eV": 2.828, "highest_filled_state_shares": {"O": 0.95, "Si": 0.0, "Hf": 0.05, "Ta": 0.0, "V": 0.0}, "lowest_empty_state_shares": {"O": 0.27, "Si": 0.0, "Hf": 0.03, "Ta": 0.05, "V": 0.65}, "threshold_shift_V": -0.993, "largest_force_left_eV_per_angstrom": 0.1, "dopants": {"Ta": {"effective_coordination_number": 5.23, "oxygen_bond_angstrom": 1.957, "share_of_its_oxygens_on_Si": 0.43, "share_of_its_oxygens_on_Hf": 0.57}, "V": {"effective_coordination_number": 3.88, "oxygen_bond_angstrom": 1.722, "share_of_its_oxygens_on_Si": 0.11, "share_of_its_oxygens_on_Hf": 0.67}}, "Si_O_Si_bridges": 41, "oxygens_on_one_Si": 14, "O_O_bonds": 0}, "structure_from_the_learned_potentials": {"cell_angstrom": [10.5, 10.5, 30.0], "elements": "O O Si O O O O O O Si Si Si Si O O Si O Si O O O Si Si O O Si O O Si O O O O Si O Si Si O O Si O O O O O O O O Si O O O Si O O O O Si Si Si Si O Si Si O O O O O Si O O Hf O O Hf O Hf Hf O O O Hf Hf O O Hf O Hf O Hf O O O Hf O Hf O O O O O Hf O O O O O O O O O O O O O O O O Hf O O Hf Hf O O O Hf O O Hf Hf O O O Hf O O Hf Hf O Hf Hf Hf Ta Ta O O Ta O Ta O O O Ta O Ta O O O V O O O O O O V O O O O", "tags": "1100100101001000111011101110101010011110011010010110010101100001001110102121212121212111222222121111122122221112111121111112112222112222122121221111111111111111111111111111", "positions_angstrom": [[1.557, 0.794, 12.184], [4.846, 8.573, 9.988], [0.344, 5.976, 6.249], [9.718, 9.804, 5.438], [5.572, 10.179, 11.9], [4.152, 6.838, 7.936], [7.251, 0.693, 5.322], [2.002, 3.32, 12.897], [0.529, 8.757, 7.556], [9.177, 8.567, 11.126], [0.458, 9.596, 8.928], [3.5, 6.407, 6.509], [5.021, 4.723, 11.161], [6.832, 5.11, 6.799], [0.654, 3.058, 7.981], [5.507, 4.121, 6.667], [6.937, 10.298, 9.783], [9.236, 6.044, 12.688], [7.873, 5.694, 9.144], [6.113, 8.684, 7.942], [2.978, 2.082, 8.648], [4.287, 2.829, 9.277], [7.216, 5.296, 10.543], [4.323, 5.068, 6.052], [9.865, 7.192, 11.727], [1.14, 9.797, 11.764], [3.895, 2.495, 17.352], [5.189, 3.599, 8.175], [1.381, 2.029, 8.934], [5.562, 2.706, 5.795], [10.026, 2.551, 12.47], [8.28, 10.356, 7.525], [6.782, 1.982, 12.291], [6.818, 10.139, 8.208], [4.544, 0.043, 5.406], [1.737, 1.84, 15.694], [6.909, 2.706, 13.699], [6.376, 3.902, 10.646], [9.576, 8.946, 9.592], [5.759, 1.071, 5.959], [3.595, 9.379, 7.556], [5.824, 6.156, 10.898], [5.063, 1.68, 10.127], [9.48, 6.137, 7.179], [2.065, 0.654, 16.763], [8.721, 3.647, 7.529], [3.735, 7.748, 5.547], [1.501, 9.427, 10.198], [0.486, 8.895, 5.922], [1.139, 2.589, 10.418], [8.359, 5.179, 11.65], [1.92, 6.02, 6.727], [4.563, 8.34, 8.36], [9.086, 9.816, 16.342], [1.916, 9.595, 5.477], [3.826, 4.073, 10.274], [0.292, 7.362, 5.353], [6.18, 9.216, 10.748], [5.421, 1.285, 11.658], [8.717, 0.44, 6.054], [3.476, 9.358, 5.928], [0.119, 4.393, 5.77], [10.071, 3.192, 6.764], [1.073, 2.32, 11.993], [9.642, 1.796, 6.052], [0.574, 0.648, 8.552], [2.778, 7.303, 14.898], [2.024, 8.842, 12.726], [4.243, 1.873, 12.549], [8.234, 5.179, 7.666], [10.015, 9.688, 11.981], [5.866, 0.78, 7.555], [6.563, 5.915, 23.152], [1.255, 10.075, 18.991], [4.814, 7.028, 22.86], [6.744, 1.316, 19.207], [6.561, 4.542, 24.624], [8.398, 4.176, 20.492], [1.315, 3.251, 24.252], [6.35, 0.383, 20.994], [3.065, 4.542, 24.622], [6.784, 5.545, 20.407], [8.314, 8.501, 24.247], [4.634, 3.901, 20.678], [1.316, 9.756, 22.665], [6.028, 9.308, 16.638], [4.282, 0.405, 16.941], [10.336, 0.626, 20.995], [3.062, 5.915, 23.149], [3.063, 9.792, 24.624], [10.064, 0.668, 23.148], [10.064, 4.544, 24.624], [3.064, 2.101, 24.678], [6.564, 7.351, 24.676], [3.47, 6.651, 19.205], [1.315, 4.506, 22.668], [4.318, 7.761, 16.367], [1.44, 6.349, 19.464], [10.196, 3.243, 20.071], [4.666, 4.602, 12.722], [8.087, 2.819, 18.379], [8.312, 4.506, 22.669], [8.314, 3.251, 24.251], [4.146, 8.099, 20.293], [10.064, 2.103, 24.676], [3.063, 7.351, 24.674], [4.814, 1.78, 22.861], [10.064, 7.354, 24.675], [10.266, 1.249, 17.612], [3.114, 6.204, 17.199], [7.804, 7.085, 16.519], [8.312, 9.756, 22.664], [8.018, 7.732, 18.914], [9.978, 5.625, 21.058], [10.465, 8.244, 17.852], [2.824, 0.206, 21.056], [8.313, 7.031, 22.86], [3.271, 5.58, 21.002], [4.364, 4.715, 18.836], [6.979, 6.069, 18.451], [5.572, 6.827, 14.895], [4.855, 0.522, 18.906], [10.046, 7.081, 19.439], [6.563, 0.665, 23.151], [1.615, 3.999, 18.547], [6.527, 2.996, 20.454], [10.063, 9.794, 24.617], [1.315, 8.501, 24.248], [4.813, 9.753, 22.666], [1.315, 1.783, 22.861], [10.268, 3.142, 17.967], [1.398, 4.444, 20.534], [4.815, 4.504, 22.666], [6.564, 2.101, 24.677], [6.564, 9.792, 24.622], [4.814, 8.499, 24.25], [7.89, 10.293, 18.712], [8.313, 1.782, 22.86], [3.063, 0.666, 23.152], [7.33, 2.896, 16.436], [1.313, 7.031, 22.859], [4.563, 9.933, 20.583], [10.063, 5.916, 23.152], [4.815, 3.25, 24.25], [7.749, 9.027, 17.362], [9.709, 3.203, 14.236], [1.449, 3.287, 16.379], [3.835, 9.588, 15.079], [0.407, 9.961, 17.173], [7.535, 8.398, 11.269], [3.726, 3.258, 13.783], [7.588, 4.213, 14.053], [8.958, 5.255, 18.752], [3.522, 9.102, 17.573], [7.152, 6.031, 15.113], [9.321, 3.65, 16.154], [3.124, 4.154, 17.211], [6.254, 1.421, 17.106], [10.13, 4.995, 13.585], [5.34, 7.075, 18.04], [0.989, 9.999, 20.675], [1.053, 9.301, 15.415], [5.653, 2.72, 14.693], [2.925, 3.06, 20.758], [8.267, 6.778, 13.777], [3.104, 1.738, 14.867], [8.131, 1.972, 14.566], [2.406, 8.833, 14.457], [6.689, 4.781, 16.69], [0.4, 1.781, 14.774], [0.08, 8.513, 20.705], [3.577, 4.361, 15.34]]}, "structure_after_r2SCAN": {"cell_angstrom": [10.5, 10.5, 30.0], "elements": "O O Si O O O O O O Si Si Si Si O O Si O Si O O O Si Si O O Si O O Si O O O O Si O Si Si O O Si O O O O O O O O Si O O O Si O O O O Si Si Si Si O Si Si O O O O O Si O O Hf O O Hf O Hf Hf O O O Hf Hf O O Hf O Hf O Hf O O O Hf O Hf O O O O O Hf O O O O O O O O O O O O O O O O Hf O O Hf Hf O O O Hf O O Hf Hf O O O Hf O O Hf Hf O Hf Hf Hf Ta Ta O O Ta O Ta O O O Ta O Ta O O O V O O O O O O V O O O O", "tags": "1100100101001000111011101110101010011110011010010110010101100001001110102121212121212111222222121111122122221112111121111112112222112222122121221111111111111111111111111111", "positions_angstrom": [[1.375, 0.861, 12.249], [4.812, 8.562, 9.977], [0.344, 5.976, 6.249], [9.718, 9.804, 5.438], [5.461, 10.147, 11.892], [4.152, 6.838, 7.936], [7.251, 0.693, 5.322], [1.855, 3.378, 12.896], [0.529, 8.757, 7.556], [9.113, 8.567, 11.143], [0.458, 9.596, 8.928], [3.5, 6.407, 6.509], [4.977, 4.694, 11.22], [6.832, 5.11, 6.799], [0.654, 3.058, 7.981], [5.507, 4.121, 6.667], [6.889, 10.314, 9.784], [9.043, 6.077, 12.804], [7.832, 5.652, 9.152], [6.113, 8.684, 7.942], [2.937, 2.112, 8.69], [4.259, 2.856, 9.292], [7.162, 5.279, 10.559], [4.323, 5.068, 6.052], [9.742, 7.246, 11.909], [1.01, 9.863, 11.81], [3.51, 2.424, 17.43], [5.189, 3.599, 8.175], [1.342, 2.042, 8.97], [5.562, 2.706, 5.795], [9.865, 2.647, 12.533], [8.28, 10.356, 7.525], [6.586, 1.947, 12.346], [6.818, 10.139, 8.208], [4.544, 0.043, 5.406], [1.424, 1.82, 15.745], [6.68, 2.658, 13.756], [6.337, 3.88, 10.687], [9.588, 8.882, 9.603], [5.759, 1.071, 5.959], [3.595, 9.379, 7.556], [5.771, 6.128, 10.95], [4.967, 1.686, 10.173], [9.48, 6.137, 7.179], [1.71, 0.627, 16.824], [8.721, 3.647, 7.529], [3.735, 7.748, 5.547], [1.451, 9.485, 10.259], [0.486, 8.895, 5.922], [0.999, 2.6, 10.436], [8.308, 5.215, 11.662], [1.92, 6.02, 6.727], [4.563, 8.34, 8.36], [8.718, 9.88, 16.38], [1.916, 9.595, 5.477], [3.798, 4.102, 10.274], [0.292, 7.362, 5.353], [6.128, 9.228, 10.744], [5.24, 1.248, 11.708], [8.717, 0.44, 6.054], [3.476, 9.358, 5.928], [0.119, 4.393, 5.77], [10.071, 3.192, 6.764], [0.893, 2.382, 12.024], [9.642, 1.796, 6.052], [0.574, 0.648, 8.552], [2.521, 7.277, 14.972], [1.815, 8.911, 12.848], [4.043, 1.785, 12.609], [8.234, 5.179, 7.666], [9.882, 9.755, 11.96], [5.866, 0.78, 7.555], [6.112, 5.783, 23.257], [0.837, 9.971, 19.052], [4.363, 6.896, 22.966], [6.348, 1.173, 19.326], [6.111, 4.41, 24.729], [7.97, 4.042, 20.601], [0.865, 3.119, 24.357], [5.936, 0.226, 21.095], [2.614, 4.41, 24.728], [6.405, 5.373, 20.416], [7.864, 8.369, 24.353], [4.197, 3.765, 20.783], [0.866, 9.624, 22.77], [5.801, 9.07, 16.811], [3.892, 0.348, 17.09], [9.908, 0.519, 21.085], [2.612, 5.783, 23.254], [2.613, 9.66, 24.729], [9.613, 0.536, 23.253], [9.613, 4.412, 24.73], [2.614, 1.969, 24.784], [6.114, 7.219, 24.782], [3.088, 6.543, 19.292], [0.865, 4.374, 22.773], [4.051, 7.691, 16.488], [1.027, 6.297, 19.523], [9.794, 3.161, 20.176], [4.58, 4.498, 12.766], [7.672, 2.716, 18.486], [7.862, 4.374, 22.774], [7.864, 3.119, 24.356], [3.887, 7.939, 20.368], [9.613, 1.971, 24.781], [2.612, 7.219, 24.779], [4.363, 1.648, 22.966], [9.613, 7.222, 24.781], [9.917, 1.267, 17.694], [2.746, 6.124, 17.273], [7.547, 6.928, 16.606], [7.862, 9.624, 22.769], [7.597, 7.566, 19.061], [9.534, 5.54, 21.152], [9.789, 8.298, 17.957], [2.386, 0.037, 21.143], [7.863, 6.898, 22.965], [2.834, 5.473, 21.096], [3.921, 4.589, 18.945], [6.645, 5.915, 18.47], [5.3, 6.758, 15.0], [4.434, 0.469, 19.056], [9.632, 6.989, 19.546], [6.113, 0.533, 23.256], [1.23, 3.931, 18.636], [6.098, 2.845, 20.58], [9.612, 9.662, 24.722], [0.864, 8.369, 24.353], [4.363, 9.621, 22.772], [0.865, 1.651, 22.966], [9.873, 3.175, 18.066], [0.98, 4.353, 20.628], [4.364, 4.372, 22.771], [6.114, 1.969, 24.782], [6.114, 9.66, 24.728], [4.364, 8.367, 24.355], [7.552, 10.195, 18.826], [7.863, 1.65, 22.965], [2.613, 0.533, 23.257], [6.993, 2.729, 16.526], [0.863, 6.899, 22.964], [4.156, 9.791, 20.685], [9.612, 5.784, 23.257], [4.364, 3.118, 24.355], [7.552, 8.894, 17.495], [9.43, 3.207, 14.318], [1.109, 3.283, 16.41], [3.538, 9.573, 15.259], [-0.003, 9.984, 17.25], [7.471, 8.399, 11.243], [3.528, 3.208, 13.841], [7.379, 4.153, 14.002], [8.637, 5.106, 18.798], [3.225, 8.992, 17.731], [6.874, 5.944, 15.168], [8.968, 3.605, 16.234], [2.755, 4.097, 17.272], [5.856, 1.289, 17.196], [9.89, 5.026, 13.755], [4.966, 6.855, 18.12], [0.569, 9.906, 20.76], [0.752, 9.205, 15.562], [5.424, 2.664, 14.755], [2.486, 2.945, 20.871], [7.963, 6.744, 13.828], [2.775, 1.724, 14.886], [7.876, 1.92, 14.64], [2.122, 8.817, 14.589], [6.379, 4.632, 16.685], [0.081, 1.74, 14.84], [-0.319, 8.416, 20.8], [3.332, 4.281, 15.413]]}, "run_times": ["melt and quench of 2 cells with the learned potential PET-MAD, 64 runs (172 atoms): 2,149 to 5,078 s each on 4 vCPUs (AMD EPYC, Intel Xeon).", "r²SCAN relaxation, 128 runs (172 atoms): 144 to 738 s each on 16 vCPUs (AMD EPYC, Intel Xeon).", "HSE06 single point, 4 runs (172 atoms): 580 to 1,245 s each on 16 vCPUs (AMD EPYC, Intel Xeon)."]}